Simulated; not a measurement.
{"formula": "Fe2Si", "space_group": "P-3m1", "property": "magnetic ground state among collinear orders", "method": {"name": "r²SCAN", "program": "dft", "known_error": "On metals of V to Ni other than oxides and halides in our tests, it told rightly whether a magnet has a net moment or is an antiferromagnet in 82 of 96, made strong magnets' net moments 14% too large on average, and gave moments to 13 of 22 that have no magnetic order."}, "notes": ["The moments are spins alone, and a site's is that within a sphere whose radius is about 0.4 of its atom's shortest bond.", "A label such as Fe1 counts that element's sites, in the structure's order.", "r²SCAN puts the magnetic metals Cr, Fe and Co too low in energy beside many of their compounds, so one that has been made can seem unstable, most of all where that element is among its competing phases.", "r²SCAN can give a metal moments that are too large, or that the real one lacks, and can choose the wrong order."], "caution": "Some of these results are doubtful; see the notes after them.", "structure": {"cell": {"a": 3.898, "c": 4.813}, "sites": [["Fe", "1a", 0, 0, 0], ["Fe", "1b", 0, 0, 0.5], ["Fe", "2d", "1/3", "2/3", 0.1789], ["Si", "2d", "1/3", "2/3", 0.6797]], "relaxed_in": "r²SCAN", "starting_structure": "a calculated one from the Materials Project"}, "values": {"magnetic_order": "antiferromagnetic", "kind_of_order_is_decided_in_this_method": true, "net_moment_μB_per_formula_unit": 0.0, "site_moments_μB": {"Fe1": [2.83, -2.83], "Fe3": [1.14, -1.14]}, "list_of_orders": [{"order": "the ground state's order (spins opposed in none of the Fe1–Fe3 pairs at 2.41 Å and all of the Fe3–Fe3 pairs at 3.83 Å)", "energy_meV_per_magnetic_atom": -27}, {"order": "parallel spins on Fe1 and Fe3 with Fe2 opposed", "energy_meV_per_magnetic_atom": 0}, {"order": "spins opposed in 1/3 of the Fe1–Fe3 pairs at 2.41 Å and 2/3 of the Fe3–Fe3 pairs at 3.83 Å", "energy_meV_per_magnetic_atom": 81}]}, "ground_state": {"method": "r²SCAN", "program": "dft", "energy_above_hull_meV_per_atom": 28}, "notes_on_the_results": {"notes": ["By their coarse meshes of k-points, the list's energies can be several meV off.", "Spins are parallel out to 2.83 Å, and opposed in all of the Fe3–Fe3 pairs at 3.82 Å and in none of the Fe1–Fe1 pairs at 3.90 Å.", "This is the lowest state found from 17 collinear starts. The list's distances and energies, per magnetic atom, are from rougher runs with fewer k-points, on the structure relaxed from parallel spins. With the two compared states relaxed and with the full k-points, this state lies 27 meV per magnetic atom below the state whose large Fe spins are parallel. The list leaves out the state without moments, which lies at +585. The atoms that count as magnetic here are 3/4 of the Fe."]}}